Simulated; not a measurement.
{"formula": "Hf2ZrGeO8", "space_group": "I-42m", "property": "Seebeck coefficient against doping and temperature", "of": {"carriers": "holes"}, "method": {"name": "Boltzmann equation at a constant relaxation time, on r²SCAN's bands with spin–orbit coupling", "program": "The DFT code and BoltzTraP2 26.3.1", "known_error": "In our only tests with gaps over 1 eV in r²SCAN, on three oxides and TiCoSb, whose gaps reach 2.2 eV, it fell short of all 14 measured coefficients, typically by a third."}, "notes": ["BoltzTraP2 interpolated the bands from 88 k-points that symmetry leaves distinct, and misses further points near the edges by about 1 meV.", "Each mass is that of one parabolic band with as many holes and the same conductivity or Seebeck coefficient.", "The values without an axis are for grains of all orientations side by side.", "While one sign of carrier conducts, the coefficient depends on how the relaxation time changes with energy, and not on its length. The second set of values has scattering in proportion to the density of states, which in doped crystals missed measurements by more, nearly always falling short, and sometimes had the wrong sign.", "Doping only moves the Fermi level in the static crystal's bands, which is crude at 10²¹ per cm³. Phonon drag and polarons are left out, and whether the crystal can be so doped or so heated isn't calculated.", "The remaining notes are on the crystal's structure and ground state.", "The gap in r²SCAN is typically 20 to 30% too narrow, by our tests."], "caution": "Some of these results are doubtful; see the notes after them.", "values": {"net_doping_per_cm3": [1e+18, 1e+19, 1e+20, 1e+21], "seebeck_coefficient_microvolt_per_K": {"300 K": [695, 497, 306, 158], "600 K": [817, 618, 421, 233], "900 K": [858, 660, 462, 265]}, "seebeck_coefficient_with_scattering_by_density_of_states_microvolt_per_K": {"300 K": [598, 400, 209, 58], "600 K": [723, 525, 329, 153], "900 K": [797, 599, 402, 214]}, "seebeck_coefficient_by_axis_microvolt_per_K": {"a": {"300 K": [684, 487, 295, 144], "600 K": [806, 608, 411, 224], "900 K": [854, 655, 457, 262]}, "c": {"300 K": [716, 519, 328, 180], "600 K": [833, 635, 438, 245], "900 K": [864, 666, 468, 269]}}, "conductivity_over_relaxation_time_1e18_per_ohm_m_s": {"300 K": [0.01, 0.1, 1.0, 9.0], "600 K": [0.008, 0.08, 0.8, 7.5], "900 K": [0.0066, 0.066, 0.66, 6.3]}, "conductivity_over_relaxation_time_by_axis_1e18_per_ohm_m_s": {"a": {"300 K": [0.011, 0.1, 1.0, 8.5], "600 K": [0.0073, 0.073, 0.72, 6.7], "900 K": [0.0058, 0.058, 0.58, 5.5]}, "c": {"300 K": [0.01, 0.1, 1.0, 10], "600 K": [0.0095, 0.095, 0.94, 9.3], "900 K": [0.0082, 0.082, 0.82, 8.0]}}, "fermi_level_below_the_valence_band_top_eV": {"300 K": [-0.14, -0.08, -0.02, 0.07], "600 K": [-0.35, -0.23, -0.11, 0.02], "900 K": [-0.59, -0.41, -0.23, -0.05]}, "conductivity_mass_in_electron_masses": {"300 K": [2.7, 2.7, 2.8, 3.1], "600 K": [3.5, 3.5, 3.5, 3.7], "900 K": [4.3, 4.3, 4.3, 4.5]}, "seebeck_mass_in_electron_masses": {"300 K": [4.8, 4.8, 5.0, 6.6], "600 K": [6.1, 6.1, 6.1, 6.3], "900 K": [5.6, 5.6, 5.6, 5.5]}, "highest_power_factor_over_relaxation_time_1e10_W_per_m_K2_s": {"300 K": 22, "600 K": 41, "900 K": 44}, "doping_at_that_power_factor_per_cm3": {"300 K": 1e+21, "600 K": 1e+21, "900 K": 1e+21}, "seebeck_coefficient_at_that_power_factor_microvolt_per_K": {"300 K": 158, "600 K": 233, "900 K": 265}, "gap_of_these_bands_eV": 4.81}, "structure": {"cell": {"a": 4.993, "c": 10.47}, "sites": [["Hf", "4d", 0, 0.5, 0.25], ["Zr", "2a", 0, 0, 0], ["Ge", "2b", 0, 0, 0.5], ["O", "8i", 0.1974, 0.1974, 0.1604], ["O", "8i", 0.2137, 0.2137, 0.4108]], "relaxed_in": "r²SCAN", "starting_structure": "a calculated one, made by putting other elements into a structure from the Materials Project or the Crystallography Open Database and relaxing it with the learned potential PET-OMat"}, "ground_state": {"method": "r²SCAN", "program": "dft", "energy_above_hull_meV_per_atom": 11, "magnetic_order": "none"}, "notes_on_the_results": {"notes": ["The bands have a gap of 4.81 eV, against a gap of 4.82 eV without spin–orbit coupling.", "Within 0.3 eV of their top, the valence bands have maxima at the zone-boundary point k = (0, 0, 1) (one valley, shared by 2 bands) and at Γ (one valley, 0.24 eV lower). Here k is in the reciprocal axes of the conventional cell. Valleys with a barrier of under 15 meV between them count as one.", "The highest power factor is sought among the dopings of 10¹⁷ to 10²¹ per cm³ that give the coefficient the carriers' own sign, and leave the Fermi level within 0.5 eV of the gap. At 300, 600 and 900 K it is still rising at one of those limits."]}, "run_times": {"this_property": ["r²SCAN+SOC single point with band energies, 2 runs (12 atoms, 75 k-points): 12 s (bands at 38 k-points) and 17 s (bands at 86 k-points) on 16 vCPUs (AMD EPYC).", "BoltzTraP2, band interpolation and Boltzmann transport (12 atoms, 22 bands, 88 irreducible k-points): 13 s on 4 vCPUs (AMD EPYC).", "BoltzTraP2, band interpolation and search for valleys (12 atoms, 22 bands, 88 irreducible k-points): 3 s on 4 vCPUs (AMD EPYC).", "Together these used 8.8 vCPU-minutes."]}}